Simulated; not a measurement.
{"formula": "Y3Ti3Rh9Si2", "space_group": "P-62m", "property": "optical response and colour of a metal", "method": {"name": "r²SCAN", "program": "dft", "known_error": "In our tests on 21 metals, its reflectance near 633 nm missed the measured one by 4 percentage points in the median, but by 19 to 28 in copper, TiN and AuAl₂, and in an earlier test by 38 in VN."}, "notes": ["The spectrum is that of independent particles, without local fields or spin–orbit coupling. The free electrons' damping isn't calculated, but taken as 0.1 eV. The transitions between bands are smeared by 0.1 eV, and their lifetimes, which would smooth peaks and dips, are left out.", "A reflectance is a flat surface's at normal incidence, and the colour is that of its mirror reflection in daylight. They and ε are means over polarisations. The film is free-standing and has that mean ε, and the sunlight is AM1.5G. The sphere is far smaller than the wavelength, and a value for a range is a mean over photon energy.", "The lowest plasmon is taken as the first energy at which ε₁ rises through zero with an ε₂ under 2, or under 5 if that zero is sharp. The strongest peak of energy loss can lie far higher. Over 8 eV ε₁ often grazes zero, so the plasmon can be many eV wide, and another zero could have counted. Its energy hasn't been tested against measurement."], "caution": "Some of these results are doubtful; see the notes after them.", "values": {"unscreened_plasma_energy_of_free_electrons_eV": 2.89, "least_unscreened_plasma_energy_over_polarisations_eV": 1.34, "polarisation_of_plasmon_and_onset": "along c", "lowest_plasmon_eV": 12.14, "interband_onset_eV": null, "reflectance_percent": {"450 nm": 50, "550 nm": 51, "633 nm": 52, "650 nm": 53}, "permittivity_at_633_nm": {"ε1": 4.0, "ε2": 21}, "interband_ε2": {"0.5 eV": 71, "0.75 eV": 38, "1 eV": 34, "1.25 eV": 34, "1.5 eV": 25, "2 eV": 20, "3 eV": 18, "5 eV": 9.6}, "colour_CIELAB": {"L*": 77, "a*": 0, "b*": 1, "C*": 1}, "sunlight_absorbed_by_an_opaque_piece_percent": 43, "daylight_through_a_10_nm_film_percent": 22, "width_of_hyperbolic_range_eV": 0.0, "absorption_of_a_small_sphere_in_water_um2_per_um3": {"400 to 700 nm": 12, "700 to 1350 nm": 4.5}, "mean_interband_ε2_from_800_to_2500_nm": 37}, "structure": {"cell": {"a": 9.731, "c": 3.351}, "sites": [["Y", "3f", 0.4091, 0, 0], ["Ti", "3f", 0.7753, 0, 0], ["Rh", "3g", 0.1615, 0, 0.5], ["Rh", "6k", 0.1817, 0.707, 0.5], ["Si", "2c", "1/3", "2/3", 0]], "relaxed_in": "r²SCAN", "starting_structure": "a guess, made by putting other elements into another crystal's structure, and relaxing or resizing it with learned potentials"}, "ground_state": {"method": "r²SCAN", "program": "dft", "energy_above_hull_meV_per_atom": 11, "magnetic_order": "none"}, "notes_on_the_results": {"notes": ["The free electrons' plasma energy is 2.89 eV (1.3 across c and 4.6 along c). The plasmon is given for light polarised along c, where the crystal conducts best. That polarisation's ε₁ first rises through zero at 2.60 eV, but with an ε₂ of 13 that is too damped to count as a plasmon. The lowest zero that is sharp, or has little loss, is the plasmon at 12.14 eV.", "For light polarised along c, the ε₂ of the transitions between bands is already over 1 at 0.3 eV, the lowest energy that is looked at, so no onset is given. A clear window, in which it stays under 1 just above the plasmon, is looked for only where the plasmon lies under 5 eV.", "At 633 nm, by axis, ε is 7.5 + 21i across c and −2.9 + 20i along c. Depending on the polarisation, it reflects 50% across c and 57% along c, a contrast of 6 points by the unrounded values.", "The absorption of a small sphere of it in water has no strong, clear peak between 0.5 and 5 eV, but rises to 56 μm² per μm³ by 5 eV. The sphere's plasmon needs ε₁ near −3.5 and a small ε₂.", "From 0.3 eV, the lowest energy that is looked at, to 2.60 eV, ε₁ is negative for one polarisation and positive for another, and that is the widest of several such stretches. But to count as hyperbolic it has to be larger in size than ε₂ in both, and no such range is 0.05 eV wide. Within that stretch it comes nearest at 0.90 eV, where ε is 15 + 33i across c and −16 + 32i along c.", "Its free electrons move almost only along one direction. Such a metal often opens a gap by a Peierls distortion, which needs a larger cell or less symmetry than the relaxation allows."]}, "run_times": {"this_property": ["r²SCAN single point with independent-particle optics (17 atoms, 325 k-points, 277 bands, k·p interpolation between the k-points): 4.5 min on 4 vCPUs (AMD EPYC)."]}}